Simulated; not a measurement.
{"step": "Al(Me-amd)(C2H5)* → Al(Me-amd)* + C2H5*", "abbreviations": {"Me-amd": "N,N'-dimethylacetamidinate, C4H9N2"}, "face": "θ-CuAl₂(001)", "about": "Part of a network of reactions for the thermal atomic layer deposition of CuAl2 on itself. The slab was cut from the crystal at rev-vdW-DF2's lattice (a = 6.044, c = 4.870 Å), and is 7.1 Å thick, with its lowest 55% of atoms held and Al outermost. In rev-vdW-DF2 it had the lowest surface energy of 29 endings of 9 low-index faces that aren't polar, each in its smallest cell, at chemical potentials midway between those of the film's equilibria with its two neighbouring solids. In rev-vdW-DF2's tests of this slab with Cl, CO and an adatom, a finer k-mesh than the energies' moved an energy of adsorption by up to 0.07 eV (5.8%), a wider cell (where the site was the same) by 0.02 eV (1.8%), and more held layers by 0.10 eV (8.0%), where the percentages are of those energies' mean size. The film is taken to be this form of the crystal, though it may grow in another, or be amorphous.", "method": "Plane-wave PAW DFT in our DFT code. rev-vdW-DF2 made the structures and vibrations, from starts that learned potentials proposed, and r²SCAN+rVV10, optB88-vdW and RPBE are single points on those structures. optB88-vdW is close kin to rev-vdW-DF2, so their agreement shows little, and RPBE has no dispersion, so it binds large fragments too weakly. A star marks what is adsorbed. Each fragment is alone in its cell on a clean face, where a film that grows is crowded and rough. Energies are electronic, with no zero-point energy unless they say so. The slab is Al64Cu24, with its lowest 48 atoms held, in a cell of 1.46 nm² by 25 Å, with a dipole correction. Its k-mesh is 3×3 for structures and 3×3 for energies, which are extrapolated from a Gaussian smearing of 0.2 eV. Each energy had a search for lower electronic states. rev-vdW-DF2's also tested for a magnet, and the other methods have spin only where it found one. Wavenumbers are with the slab held still, so by the reduced mass the stretch of a bond to one of its atoms is too low, by up to about half where that atom is much the lighter. Reactants and products are each at their lowest found, and apart, from runs that aren't among those timed here. Atoms count as bonded within 1.22 times the sum of their covalent radii plus 0.1 Å, and hollows of different stacking aren't told apart.", "search": "The learned potential PET-MAD began 18 scans and 40 guesses with the bonds half made, and refined the lowest, which it also tried at 24 other places. Another learned potential climbed from 32 copies of the lowest tops. DFT tried 3 of the lowest paths, and a lower one may exist. Moves between sites and conformers are taken to be faster than the step. One calculator jumped between all these structures, which is the likely cause of any warning on its trajectory's energy.", "known_errors": ["Against 15 barriers of small molecules on Ru, Rh, Ir and NiAl, derived from measurements (three are those of functionals that match molecular beams, one of them RPBE), the mean absolute error was 0.41 eV (46% of the mean size) in rev-vdW-DF2, 0.50 (55%) in r²SCAN+rVV10, 0.35 (39%) in optB88-vdW and 0.16 (18%) in RPBE. On average rev-vdW-DF2 put the 7 from the gas 0.56 eV (77%) too low, the 5 splittings on the surface 0.29 eV (31%) too low and the 3 recombinations 0.28 eV (22%) too high. In rev-vdW-DF2, 29 differences between them of over 0.2 eV (0.87 on average) were 58% off, and 86% had the right sign. So rev-vdW-DF2 missed our pass mark (0.2 eV and 25%, with differences under 50% off and 85% right in sign). RPBE met it. Trends between faces are barely tested. No measured case had a halogen, a precursor or a large ligand, or was on Mo or a silicide.", "In all 26 whole reactions that were checked against tabulated enthalpies (of metal halides, carbonyls and RuO₄), all four methods put the way from the gaseous precursor to the film too far uphill, by a mean 1.6 to 1.9 eV a molecule (47% to 57% of the mean size). Their spread doesn't show this error, and how it's shared among the steps is unknown.", "A random 162 steps were searched again on PET-MAD alone, about three times as hard and from another seed. In rev-vdW-DF2 its top was over 0.1 eV lower (about 14% of a typical barrier) in 24, and that much higher in 11. Only 10 of the lower ones were converged saddles that lead to the products, and those were at most 0.5 eV lower.", "As a test of the program alone, VASP made r²SCAN+rVV10 single points on the same structures for 1099 steps of smaller fragments without spin. Its barriers differed from our DFT code's by a mean 0.004 eV (0.6% of their mean size), and by at most 0.03."], "outcome": "The top is a saddle that was converged on DFT's forces, with a negative curvature along its mode. DFT relaxations from its two sides gave the structures before and after it. Those could stop at 0.05 eV/Å, so either may be a shelf and no true minimum.", "top_above_the_reactants_eV": {"rev-vdW-DF2": 0.73, "r²SCAN+rVV10": 0.57, "optB88-vdW": 0.86, "RPBE": 1.02, "range": "0.45 eV, 57% of their mean size (0.29 eV without RPBE)"}, "reaction_energy_eV": {"rev-vdW-DF2": 0.31, "r²SCAN+rVV10": 0.38, "optB88-vdW": 0.33, "RPBE": 0.46, "range": "0.15 eV, 41% of their mean size (0.07 eV without RPBE)", "signs": "agree"}, "rates": {"about": "By transition-state theory, at kT/h over the highest in free energy of the top and the two sides, with no tunnelling, diffusion or count of equivalent paths. Where two fragments meet, a constant is per site, and is to be multiplied by both coverages. The adsorbate's atoms vibrate harmonically on a rigid slab, with imaginary modes and those under 50 cm⁻¹ raised to that, which understates the entropy of what is loosely bound.", "°C": [200, 300, 400], "forward": {"rev-vdW-DF2_zero_point_change_to_the_top_eV": -0.04, "rev-vdW-DF2_prefactor_over_the_top_at_300_°C_per_s": "1.4e+12", "log10_rate_constant_per_s": {"rev-vdW-DF2": [4.8, 6.1, 7.0], "r²SCAN+rVV10": [6.5, 7.5, 8.3], "optB88-vdW": [3.4, 5.0, 6.1], "RPBE": [1.7, 3.5, 4.9], "range": [4.8, 4.0, 3.4], "range_without_RPBE": [3.1, 2.5, 2.2]}}, "backward": {"rev-vdW-DF2_zero_point_change_to_the_top_eV": 0.0, "rev-vdW-DF2_prefactor_over_the_top_at_300_°C_per_s": "7.5e+11", "log10_rate_constant_per_s": {"rev-vdW-DF2": [7.3, 8.1, 8.7], "r²SCAN+rVV10": [9.8, 10.2, 10.4], "optB88-vdW": [6.2, 7.2, 7.9], "RPBE": [5.8, 6.9, 7.6], "range": [4.0, 3.3, 2.8], "range_without_RPBE": [3.6, 3.0, 2.5]}}}, "in_rev-vdW-DF2": {"apart": {"Al(Me-amd)(C2H5)*": "Al to 3 Al; N to 1 Al (×2); C to 1 Al", "Al(Me-amd)*": "Al to 4 Al and 1 Cu; N to 1 Al; C to 1 Al; N to 2 Al", "C2H5*": "C to 1 Al"}, "along_the_path": {"before": {"eV_against_the_top_on_the_structures_mesh": -0.71, "parting_Al1–C2_Å": 1.99, "bonded": "Al to 4 Al and 1 Cu; N to 1 Al (×2); C to 1 Al"}, "top": {"eV_against_the_top_on_the_structures_mesh": 0.0, "parting_Al1–C2_Å": 2.2, "bonded": "Al to 4 Al and 1 Cu; C to 1 Al (×2); N to 1 Al (×2)"}, "after": {"eV_against_the_top_on_the_structures_mesh": -0.13, "parting_Al1–C2_Å": 3.01, "bonded": "Al to 4 Al and 1 Cu; C to 1 Al (×2); N to 1 Al (×2)"}}, "at_the_top": {"bonds_to_the_slab_Å": {"Al1–Cu(s)": [2.52], "Al1–Al(s)": [2.68, 2.71, 2.79, 2.82], "C2–Al(s)": [2.35], "N13–Al(s)": [1.92], "C14–Al(s)": [2.19], "N19–Al(s)": [1.97]}, "own_bonds_Å": {"Al1–C2": 2.2, "C2–C5": 1.54, "Al1–N13": 2.01, "C9–N13": 1.47, "N13–C14": 1.52, "C14–C15": 1.52, "Al1–N19": 2.02, "C14–N19": 1.51, "N19–C20": 1.47}, "bader_charge_e": -1.42, "bader_charges_e": {"Al1": 1.79, "C2": -0.77, "C5": 0.02, "C9": 0.32, "N13": -1.51, "C14": -0.04, "C15": 0.02, "N19": -1.48, "C20": 0.31}, "work_function_eV": {"clean": 4.06, "with_it": 3.37}, "d_band_centre_of_the_bonded_atoms_when_clean_eV": -3.8, "largest_move_of_a_slab_atom_Å": 0.38, "wavenumbers_cm-1": "72i 85 109 115 133 142 157 177 187 196 206 224 235 246 296 306 329 339 347 361 385 409 513 528 533 662 715 751 893 935 963 1001 1020 1057 1080 1085 1093 1104 1132 1160 1171 1213 1349 1354 1364 1388 1395 1417 1422 1428 1435 1439 1442 1453 1455 2723 2898 2902 2912 2916 2955 2962 2966 2971 2984 2987 2993 3004 3008", "structure_Å": "Al1 0.00 0.00 1.58; C2 -1.70 -0.93 2.61; H3 -0.92 -0.67 3.38; H4 -2.46 -0.15 2.78; C5 -2.25 -2.30 3.05; H6 -1.57 -3.12 2.80; H7 -2.44 -2.33 4.13; H8 -3.20 -2.52 2.54; C9 2.12 1.88 2.81; H10 3.15 2.27 2.69; H11 1.42 2.72 2.68; H12 2.01 1.50 3.84; N13 1.80 0.86 1.80; C14 2.54 -0.47 1.81; C15 3.53 -0.61 2.96; H16 4.32 0.16 2.87; H17 3.06 -0.50 3.96; H18 4.03 -1.58 2.93; N19 1.38 -1.44 1.86; C20 1.40 -2.46 2.92; H21 2.30 -3.09 2.86; H22 0.53 -3.12 2.79; H23 1.35 -2.02 3.93; Cu(s) -0.11 0.00 -0.94; Al(s) -2.13 -1.02 0.31; Al(s) -1.26 2.04 0.32; Al(s) 0.93 -2.16 0.09; Al(s) 1.88 1.29 -0.07; Al(s) 3.72 -0.85 0.01"}}, "run_times": ["a search for a fragment's poses with the learned potential PET-MAD (111 atoms): 1,394 s on 16 vCPUs (Intel Xeon).", "a search for a step's saddles with the learned potential PET-MAD (111 atoms): 2,108 s on 16 vCPUs (Intel Xeon).", "rev-vdW-DF2 search for a saddle and its ends in our DFT code, with the learned potential PET-MAD choosing the steps, 2 runs (111 atoms): 718 to 5,667 s each on 16 vCPUs (AMD EPYC, Intel Xeon).", "rev-vdW-DF2 relaxation of a slab in our DFT code (88 atoms): 45 s on 16 vCPUs (AMD EPYC).", "rev-vdW-DF2 single point on a slab in our DFT code, with a search for lower electronic states, 3 runs (88 to 111 atoms): 29 to 243 s each on 16 vCPUs (AMD EPYC).", "r²SCAN+rVV10 single point on a slab in our DFT code, with a search for lower electronic states, 2 runs (88 to 111 atoms): 112 to 435 s each on 16 vCPUs (AMD EPYC, Intel Xeon).", "optB88-vdW single point on a slab in our DFT code, with a search for lower electronic states, 2 runs (88 to 111 atoms): 32 to 46 s each on 16 vCPUs (AMD EPYC).", "RPBE single point on a slab in our DFT code, with a search for lower electronic states, 2 runs (88 to 111 atoms): 34 to 43 s each on 16 vCPUs (AMD EPYC).", "searches for saddles and their ends with a learned potential, and not DFT (111 atoms): 39 s on one shared H100.", "rev-vdW-DF2 force constants of an adsorbate by finite differences in our DFT code, 4 runs (111 atoms): 891 to 1,417 s each on 16 vCPUs (AMD EPYC)."]}